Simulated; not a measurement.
{"formula": "Ta5FeRu4", "space_group": "P4/mmm", "property": "relaxed structure and formation energy", "method": {"name": "r²SCAN", "program": "our DFT code", "known_error": "On magnetic metals in our tests, it missed measured formation enthalpies by 0.08 eV per atom and volumes by 2% on average. Its competing phases and elements may have used any of our builds. Put on one zero, their energies agreed within 0.13 meV per atom in nine of ten, but about one magnetic run in fifty ended in another state."}, "notes": ["A learned potential took the relaxation's first steps, and DFT finished it. No distortion of lower symmetry was looked for, except any that an order of spins or orbitals brings, so the crystal may be unstable against one.", "The values with spin–orbit coupling rest on a further run, with no atom moved and the spins started along c. All the others leave it out. In our tests on six compounds, our DFT code and VASP differed by 0.01 eV per atom on average in the coupling's effect on the formation energy.", "The hull is built from a list of measured and predicted phases of these elements, in the same method. Most of those were relaxed by a learned potential and then loosely by DFT, which in a few left the potential's cell as it was.", "In our tests the cohesive energies of 22 transition metals missed by 0.4 eV per atom on average, and a compound carries its elements' errors in proportion.", "The states at the Fermi level are averaged over about 0.1 eV.", "A label such as Ta1 counts that element's sites, in the structure's order.", "The formation energy is relative to bcc Ta, ferromagnetic bcc Fe and hcp Ru.", "Our list of phases has no other structure of this formula, so none was compared.", "r²SCAN puts the magnetic metals Cr, Fe and Co too low in energy beside many of their compounds, so one that has been made can seem unstable, most of all where that element is among its competing phases. In our tests, the formation energies of CoSb, Co₂P, Zr₂Co, HfCo₂, FeGe, FeSi and Cr₃Si lay about 0.1 to 0.2 eV per atom above measured ones, but those of Pt's alloys with Cr or Fe (CrPt₃, FePt, FePt₃ and Fe₃Pt) lay about as far below.", "r²SCAN can give a metal moments that are too large, or that the real one lacks, and can choose the wrong order."], "values": {"formation_energy_eV_per_atom": -0.316, "energy_above_hull_meV_per_atom": 49, "cohesive_energy_eV_per_atom": 7.28, "band_gap_eV": 0.0, "states_at_fermi_level_per_eV_per_atom": 0.56, "unenhanced_sommerfeld_coefficient_mJ_per_K2_per_mol_of_atoms": 1.33, "density_g_per_cm3": 14.6, "volume_Å3_per_atom": 15.53, "magnetic_order": "ferromagnetic", "kind_of_order_is_decided_in_this_method": true, "net_moment_μB_per_formula_unit": 1.25, "formation_energy_with_spin_orbit_eV_per_atom": -0.327, "band_gap_with_spin_orbit_eV": 0.0, "states_at_fermi_level_with_spin_orbit_per_eV_per_atom": 0.58, "dimensions_of_bonding": 3, "is_polar": false, "nearest_neighbours_Å": {"Ta–Fe": 2.65, "Ta–Ru": 2.66}, "neighbours": {"Ta1": "8 Ru at 2.85 Å and 6 Ta (4 at 3.07 and 2 at 3.37 Å)", "Ta2": "8 Ru (4 at 2.66 and 4 at 2.72 Å) and 6 Ta (4 at 3.07, 1 at 3.32 and 1 at 3.37 Å)", "Ta3": "4 Fe at 2.65 Å, 4 Ru at 2.76 Å and 6 Ta (1 at 3.04, 4 at 3.07 and 1 at 3.32 Å)", "Fe": "8 Ta at 2.65 Å and 4 Fe at 3.07 Å", "Ru1": "8 Ta (4 at 2.66 and 4 at 2.85 Å) and 5 Ru (4 at 3.07 and 1 at 3.16 Å)", "Ru2": "8 Ta (4 at 2.72 and 4 at 2.76 Å) and 5 Ru (4 at 3.07 and 1 at 3.16 Å)"}, "shortest_distances_of_other_pairs_Å": {"Fe–Ru": 3.21}, "lowest_mixture_of_other_formulas": [{"formula": "TaRu", "space_group": "P2/m", "share_of_atoms": 0.75, "formation_energy_eV_per_atom": -0.429, "structure_is_from": "our own calculations"}, {"formula": "TaFe2", "space_group": "P6_3/mmc", "share_of_atoms": 0.15, "formation_energy_eV_per_atom": -0.083, "structure_is_from": "the Materials Project"}, {"formula": "Ta3Ru", "space_group": "P4/mmm", "share_of_atoms": 0.1, "formation_energy_eV_per_atom": -0.313, "structure_is_from": "Alexandria"}], "energy_above_that_mixture_meV_per_atom": 49}, "structure": {"cell": {"a": 3.074, "c": 16.428}, "sites": [["Ta", "1a", 0, 0, 0], ["Ta", "2g", 0, 0, 0.2052], ["Ta", "2g", 0, 0, 0.4075], ["Fe", "1d", 0.5, 0.5, 0.5], ["Ru", "2h", 0.5, 0.5, 0.1119], ["Ru", "2h", 0.5, 0.5, 0.3044]], "relaxed_in": "r²SCAN", "before_relaxation": {"source": "a calculated one from the Alexandria database", "space_group": "P4/mmm", "cell": {"a": 3.074, "c": 16.688}, "sites": [["Ta", "1a", 0, 0, 0], ["Ta", "2g", 0, 0, 0.2052], ["Ta", "2g", 0, 0, 0.4085], ["Fe", "1d", 0.5, 0.5, 0.5], ["Ru", "2h", 0.5, 0.5, 0.1097], ["Ru", "2h", 0.5, 0.5, 0.306]]}}, "run_times": {"relaxation_and_ground_state": ["The learned potential PET-OMat, first guess at the structure, which DFT may not use (10 atoms): 7 s on 4 vCPUs (AMD EPYC).", "Our DFT code, r²SCAN single point, 7 runs (10 atoms): from 11 s (256 k-points, light settings) to 39 s (576 k-points, spin-polarised) on 4 vCPUs (AMD EPYC), summing to 2.5 min.", "Our DFT code, r²SCAN single point, 13 runs (spin-polarised): from 11 s (20 atoms, 128 k-points, light settings) to 2.6 min (40 atoms, 256 k-points) on 16 vCPUs (AMD EPYC), summing to 8.6 min.", "Our DFT code, r²SCAN relaxation, 5 runs (spin-polarised): from 16 s (10 atoms, 288 k-points, 5 steps) to 3.0 min (40 atoms, 144 k-points, 5 steps) on 16 vCPUs (AMD EPYC), summing to 6.0 min.", "Our DFT code, r²SCAN single point with band energies (10 atoms, 1,024 k-points, bands at 162 k-points, spin-polarised): 23 s on 16 vCPUs (AMD EPYC).", "Our DFT code, r²SCAN single point with density of states (10 atoms, 162 k-points, 1,296-point k-mesh for the density of states, spin-polarised): 16 s on 16 vCPUs (AMD EPYC).", "Our DFT code, r²SCAN+SOC single point with density of states (10 atoms, 162 k-points, 1,296-point k-mesh for the density of states): 39 s on 16 vCPUs (AMD EPYC).", "Together these used 4.4 vCPU-hours."]}}